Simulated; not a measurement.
{"formula": "Ca2PtIrO6", "space_group": "C2/m", "property": "Bader charges", "method": {"name": "r²SCAN, with Bader's analysis of the density", "program": "our DFT code", "known_error": "In our tests on over 100 crystals, our DFT code's and VASP's mean charges of an element differed by 0.01 e in the median, and by about 0.3 e at most, in perchlorates, where our DFT code's match a calculation with all the electrons."}, "notes": ["Sites are numbered by element in the order of the structure's list, and are given only where an element's atoms differ by 0.05 e or more.", "A Bader charge is not an oxidation state: in a salt it's usually smaller, and in an alloy it also counts how the atoms share the space.", "Our own script averages the atoms' charges, and gives any maximum of the density on a bond between two like atoms of a non-metal or metalloid to those atoms.", "The values leave out spin–orbit coupling.", "The remaining notes are on the crystal's structure and ground state.", "The magnetic orders were compared without spin–orbit coupling, which is strong on Ir, and can change which is lowest.", "r²SCAN can choose the wrong magnetic order, or give one to a crystal that really has none."], "caution": "The crystal's structure or ground state is in some doubt; see the notes after the results.", "values": {"mean_charges_e": {"Ca": 1.59, "Pt": 1.53, "Ir": 1.72, "O": -1.07}, "charges_of_unlike_sites_e": {"O1": -1.05, "O2": -1.04, "O3": -1.12}, "mean_basin_volumes_Å3": {"Ca": 10.7, "Pt": 12.8, "Ir": 12.3, "O": 11.2}}, "structure": {"cell": {"a": 9.856, "b": 3.161, "c": 7.297, "beta": 90.15}, "sites": [["Ca", "4i", 0.2482, 0, 0.2546], ["Pt", "2a", 0, 0, 0], ["Ir", "2c", 0, 0, 0.5], ["O", "4i", 0.0807, 0, 0.7463], ["O", "4i", 0.3712, 0, 0.9552], ["O", "4i", 0.3744, 0, 0.5511]], "relaxed_in": "r²SCAN", "starting_structure": "a calculated one from the Materials Project"}, "ground_state": {"method": "r²SCAN", "program": "our DFT code", "energy_above_hull_meV_per_atom": 5, "magnetic_order": "antiferromagnetic"}, "notes_on_the_results": {"notes": ["The remaining notes are on the crystal's structure and ground state.", "The ground state's band edges weren't searched for again with spin–orbit coupling, so its gap with that may be too wide.", "Without a U, the gap in r²SCAN of a compound with moments on an open d shell can be several times too narrow."]}, "run_times": {"this_property": ["Our DFT code, r²SCAN single point with Bader charges (40 atoms, 200 k-points, spin-polarised): 5.4 min on 16 vCPUs (AMD EPYC)."]}}